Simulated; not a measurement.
{"formula": "Sc2ZrAl3", "space_group": "Imma", "property": "plasma frequency and Fermi velocity", "method": {"name": "r²SCAN", "program": "The DFT code and BoltzTraP2 26.3.1", "known_error": "In our tests on 28 metals, its plasma frequencies missed the measured ones by 13% in the median and were mostly too high, most of all in the magnets Fe and FeSn, at 1.7 and 2.6 times the measured."}, "notes": ["BoltzTraP2 interpolated the bands from 2985 irreducible k-points. The sums over the Fermi surface are at 300 K, without spin–orbit coupling. The plasma frequency is Drude's, unscreened. All electrons are taken to have one mean free path λ, which isn't calculated. Correlations that make electrons heavier are left out.", "These are the figures of the magnetic order that is given, and can change much with that order."], "caution": "The crystal's structure or ground state is in some doubt; see the notes after the results.", "structure": {"cell": {"a": 4.289, "b": 8.373, "c": 12.882}, "sites": [["Sc", "4e", 0, 0.25, 0.1662], ["Sc", "4e", 0, 0.25, 0.4991], ["Zr", "4e", 0, 0.25, 0.8348], ["Al", "4a", 0, 0, 0], ["Al", "8h", 0, 0.0023, 0.6676]], "relaxed_in": "r²SCAN", "starting_structure": "a calculated one from the Alexandria database"}, "values": {"plasma_frequency_eV": 3.5, "rms_fermi_velocity_1e5_m_per_s": 3.78, "resistivity_times_mean_free_path_1e-16_ohm_m2": 16.7, "lowest_plasma_frequency_eV": 2.92, "highest_plasma_frequency_eV": 3.76, "resistivity_times_mean_free_path_along_best_axis_1e-16_ohm_m2": 13.9, "resistivity_times_mean_free_path_along_worst_axis_1e-16_ohm_m2": 24.2, "spin_polarisation_of_current_percent": 4}, "ground_state": {"method": "r²SCAN", "program": "dft", "energy_above_hull_meV_per_atom": 32, "magnetic_order": "ferromagnetic", "kind_of_order_is_decided_in_this_method": false}, "notes_on_the_results": {"notes": ["The plasma frequency is 3.76 eV along a, 3.76 along b and 2.92 along c, with a root mean square of 3.50.", "The resistivity times λ is 13.9 × 10⁻¹⁶ Ω m² along b, 14.9 along a and 24.2 along c, with a harmonic mean of 16.7.", "The mean plasma frequency is 2.52 eV for the majority spin and 2.43 eV for the minority spin, which add in squares. In these sums the two spins have 0.41 and 0.22 states per eV and atom, with root-mean-square velocities of 3.39 and 4.40 × 10⁵ m/s. With one relaxation time, the current's spin polarisation is 4%, in favour of the majority spin.", "The remaining notes are on the crystal's structure and ground state.", "The magnetic order is undecided, since the lowest states are too close to rank with confidence. DFT often gives a metal weak moments that the real one lacks, so this one's may not be real."]}, "run_times": {"this_property": ["r²SCAN single point with band energies, 13 runs (12 atoms, 400 k-points, spin-polarised): from 19 s (bands at 64 k-points) to 54 s (bands at 747 k-points) on 16 vCPUs (AMD EPYC), summing to 7.9 min.", "BoltzTraP2, band interpolation and Boltzmann transport, 5 runs (12 atoms): from 7 s (17 bands, 64 irreducible k-points) to 96 s (18 bands, 2,985 irreducible k-points) on 4 vCPUs (AMD EPYC), summing to 2.3 min.", "Together these used 2.3 vCPU-hours."]}}